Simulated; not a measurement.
{"property": "XPS core-level shifts at a defect", "host": "Hf₀.₅Zr₀.₅O₂ in hafnia's polar orthorhombic form, with Hf and Zr in alternate (001) planes", "formula": "HfZrO4", "space_group": "Pc", "defect": "an interstitial N", "symbol": "N_i(-3)", "charge": -3, "series": ["Core-level shifts of N in Hf₀.₅Zr₀.₅O₂ in hafnia's polar orthorhombic form, with Hf and Zr in alternate (001) planes", "Core-level shifts of the host's atoms around an interstitial guest in Hf₀.₅Zr₀.₅O₂ in hafnia's polar orthorhombic form, with Hf and Zr in alternate (001) planes"], "method": "Every value is calculated by DFT, and not measured, in the plane-wave PAW program VASP 6.6.1. The cell has 144 sites, on a lattice from r²SCAN in our DFT code, with one mean-value k-point, a cutoff of 410 eV and the PAW files Hf_sv_GW, N, O and Zr_sv. The start is the lowest state of this charge in an earlier search of many sites, shapes and spins, in r²SCAN and HSE06. Its relaxation is in the meta-GGA r²SCAN, as a closed shell. That state's bonds, charges and core levels are used to choose at most three atoms, within 5.5 Å of the defect. On that structure, r²SCAN, the screened hybrid HSE06 and the GGA PBEsol give each one's binding energy as the difference of two total energies (ΔSCF), without and with a whole core hole. Its electron leaves the cell, the valence electrons relax, and the atoms and the other core electrons are held. The hole has no spin, and there is no spin–orbit coupling. Such an energy holds a constant of the PAW file, so only its shift is given, from a reference in the same supercell. Our own code aligns each cell with the perfect one by its far atoms' core levels, and takes out the potential of a charged defect's images, as Kumagai and Oba's point charges (Phys. Rev. B 89, 195205) in the crystal's calculated static permittivity. Bader charges are from critic2, with the smooth valence density summed in the whole density's basins, so they can differ from all-electron ones. The warm-ups start from neutral atoms' density, which in a charged cell draws a harmless warning from VASP's mixer (BRMIX).", "definitions": "A positive shift is to a higher binding energy. It's that between two peaks of one sample, with one Fermi level, in the limit of few defects. A defect that moves the Fermi level also moves all the peaks together, which isn't counted. A charged defect's own potential is counted, with no screening by free carriers or by a nearby defect of the other sign. The initial-state part is from the Kohn–Sham core level in the ground state, and the screening part is the rest, which is negative where the electrons screen the hole better than at the reference. The final state is the one that an SCF with a closed shell reached, and there are no satellites, widths or intensities. Few atoms lie beside a dilute defect, so a shift doesn't show that its peak could be seen. A small v is a vacancy.", "lab_check": "This method missed its lab check, whose mark was a mean miss of 25%. On 36 shifts of a host's atom with one or two known bonds changed, r²SCAN's mean miss was 0.63 eV, or 56% of the measured shifts' mean size (59% in HSE06 and 52% in PBEsol). Of the 34 that were measured at 0.3 eV or more, it gave 33 the right sign and 1 almost no shift, but it gave the smaller shift of Si–H in silicon the wrong sign. All are lines of O, C, Si, Ge or As, so no metal's line was checked, and none was measured at a lone defect in a bulk crystal. They are of the same bond at a surface, at an interface or in a film, where its strain, screening and charge differ. Our shift was too large in 13 of the 14 where our defect was charged (mostly O–H), and too small in 15 of the 22 where it was neutral. On 6 shifts between two forms of a guest, mostly in heavily doped or implanted samples, r²SCAN's mean miss was 2.55 eV (89%), with every sign right. Most of that miss is from two shifts in SiO₂ between forms of opposite charge, which it made about 2.5 times too large.", "known_error": "In our tests in r²SCAN, a cell about twice as large moved 35 shifts at 16 charged defects by a mean 0.02 eV (1.5% of their mean size) and at most 0.08, and 12 shifts at 6 neutral ones by a mean 0.04 eV (6%) and at most 0.15, at a deep defect in silicon. A cutoff of 600 eV with harder PAW files for the light elements moved 20 shifts by a mean 0.01 eV (0.7%). Like atoms' core levels in the perfect cells differ by up to 0.04 eV, and mostly by under 0.01, so a shift of under 0.1 eV means little. Searching 47 defects again, with three times the random moves, found a state that was over 0.1 eV lower at 5 of their 154 stable charges (3%), all in oxides.", "notes": ["In the search for starts, the same atoms had a lower state as another defect, so this one is metastable.", "In our tests on a few gas molecules, this PAW file for Hf, with its frozen core, made Hf 4f shifts from the HfO₂ molecule's line about 0.3 eV (19%) larger than all-electron ΔSCF's in PySCF."], "lines": [{"line": "N 1s", "atom": "N2", "which": "the defect's own N", "neighbours_in_r²SCAN": "2 Hf at 2.07 to 2.14 Å, 2 Zr at 2.10 to 2.24 Å and 4 O at 2.32 to 2.53 Å", "Bader_charge_in_r²SCAN_e": -1.6, "against": "the line of N_O(-1) in the same crystal", "shift_eV": {"r²SCAN": -0.6, "HSE06": -0.6, "PBEsol": -0.56}, "agreement_between_methods": "The three methods agree on the sign. They span 0.04 eV, or 7% of their mean size.", "parts_in_r²SCAN_eV": {"initial_state": -0.52, "screening": -0.08}, "alignment_and_images_included_in_r²SCAN_eV": -0.2, "reference_sites_in_r²SCAN": [{"neighbours": "2 Hf at 2.09 to 2.18 Å, 2 Zr at 2.10 to 2.17 Å and 4 O at 2.57 to 2.69 Å", "Bader_charge_e": -1.66}]}, {"line": "O 1s", "atom": "O1", "which": "part of the defect itself, on no site of O's own or sharing one", "neighbours_in_r²SCAN": "1 Hf at 2.07 Å, 3 Zr at 2.12 to 2.67 Å, 1 N at 2.32 Å and 5 O at 2.38 to 2.66 Å", "Bader_charge_in_r²SCAN_e": -1.26, "against": "the mean line of O's sites in the perfect crystal", "shift_eV": {"r²SCAN": -1.39, "HSE06": -1.41, "PBEsol": -1.26}, "agreement_between_methods": "The three methods agree on the sign. They span 0.15 eV, or 11% of their mean size.", "parts_in_r²SCAN_eV": {"initial_state": -1.22, "screening": -0.17}, "alignment_and_images_included_in_r²SCAN_eV": -0.33, "reference_sites_in_r²SCAN": [{"share": 0.25, "neighbours": "2 Hf at 2.12 to 2.24 Å and 2 Zr at 2.15 to 2.26 Å", "Bader_charge_e": -1.34, "shift_from_the_mean_eV": 0.21}, {"share": 0.25, "neighbours": "2 Hf at 2.13 to 2.25 Å and 2 Zr at 2.13 to 2.26 Å", "Bader_charge_e": -1.34, "shift_from_the_mean_eV": 0.23}, {"share": 0.25, "neighbours": "2 Hf at 2.04 to 2.13 Å and 1 Zr at 2.17 Å", "Bader_charge_e": -1.32, "shift_from_the_mean_eV": -0.22}, {"share": 0.25, "neighbours": "2 Zr at 2.04 to 2.16 Å and 1 Hf at 2.13 Å", "Bader_charge_e": -1.32, "shift_from_the_mean_eV": -0.22}]}, {"line": "Hf 4f", "atom": "Hf4", "which": "the Hf whose bonds the defect changes most, or one of several such, which is on or near a site of its own, 2.1 Å from the nearest part of the defect", "neighbours_in_r²SCAN": "6 O at 2.04 to 2.37 Å and 1 N at 2.07 Å", "Bader_charge_in_r²SCAN_e": 2.59, "against": "the line of Hf in the perfect crystal", "shift_eV": {"r²SCAN": -0.69, "HSE06": -0.7, "PBEsol": -0.65}, "agreement_between_methods": "The three methods agree on the sign. They span 0.05 eV, or 7% of their mean size.", "parts_in_r²SCAN_eV": {"initial_state": -0.54, "screening": -0.15}, "alignment_and_images_included_in_r²SCAN_eV": -0.32, "reference_sites_in_r²SCAN": [{"neighbours": "7 O at 2.04 to 2.25 Å", "Bader_charge_e": 2.66}]}], "structure_in_r²SCAN": {"shape": "One O lies between the sites, with 1 Hf at 2.07 Å, 3 Zr at 2.12 to 2.67 Å, 1 N at 2.32 Å and 5 O at 2.38 to 2.66 Å. One N lies 0.87 Å from a 3-fold site of O, with 2 Hf at 2.07 to 2.14 Å, 2 Zr at 2.10 to 2.24 Å and 4 O at 2.32 to 2.53 Å. Those two atoms are 2.32 Å apart. The site of O that holds N is of kind 4 of 4, which has 2 Zr at 2.04 to 2.16 Å and 1 Hf at 2.13 Å in the perfect crystal.", "largest_force_eV_per_Å": 0.03, "triplet_above_the_closed_shell_at_this_structure_and_k_point_eV": 3.43, "nearest_and_most_shifted_atoms": {"columns": "atom, x, y and z (Å from the defect's middle), Bader charge (e), and initial-state shift (eV; Hf 4f, N 1s, O 1s and Zr 3d) from its own site in the perfect crystal, or for one of the defect's own atoms from its reference", "rows": ["O1 -0.466 0.555 0.905 -1.26 -1.22", "N2 0.466 -0.554 -0.905 -1.60 -0.52", "Hf3 -0.472 0.927 2.941 +2.63 -0.59", "Hf4 -0.391 0.834 -2.186 +2.59 -0.54", "Zr5 -0.760 -1.515 0.503 +2.57 -0.62", "Zr6 1.593 0.806 0.473 +2.58 -0.72", "Hf7 2.014 -1.615 -1.939 +2.61 -0.63", "O8 0.668 2.468 1.754 -1.33 -0.67", "O9 -1.346 -0.913 2.583 -1.31 -0.54", "O10 -2.187 2.016 1.713 -1.31 -0.44", "O11 1.224 -0.181 -3.207 -1.31 -0.52", "O12 2.815 -0.757 -0.169 -1.31 -0.49", "O13 1.377 -0.051 2.444 -1.32 -0.37", "O14 0.926 -3.047 -0.919 -1.29 -0.81", "O15 -1.883 1.855 -0.937 -1.35 -0.46", "Zr16 -0.819 3.154 0.412 +2.66 -0.34", "O17 3.480 -3.115 -0.845 -1.33 -0.61", "O18 3.243 1.852 1.668 -1.35 -0.60"]}, "references": {"N_O(-1)": "One N lies on a 4-fold site of O, with 2 Hf at 2.09 to 2.18 Å, 2 Zr at 2.10 to 2.17 Å and 4 O at 2.57 to 2.69 Å. The site of O that holds N is of kind 1 of 4, which has 2 Hf at 2.12 to 2.24 Å and 2 Zr at 2.15 to 2.26 Å in the perfect crystal."}, "primitive_cell_Å": ["0.0000 5.0511 0.0000", "-0.0077 0.0000 5.0781", "5.2654 0.0000 -0.0080"], "supercell_matrix": [[-2, 1, -1], [1, -2, -1], [-1, -2, 1]], "nearest_image_Å": 12.5}, "run_times": ["r²SCAN relaxation in VASP, with core levels and a triplet's single point, 2 runs (144 to 145 atoms): 1,219 to 1,362 s each on 16 vCPUs (AMD EPYC).", "r²SCAN relaxation of the perfect cell in VASP, with core levels (144 atoms): 748 s on 16 vCPUs (AMD EPYC).", "r²SCAN single point in VASP, and its Bader charges in critic2, 3 runs (144 to 145 atoms): 238 to 322 s each on 16 vCPUs (AMD EPYC, Intel Xeon).", "r²SCAN single points without a core hole and with each, in VASP, from a semilocal warm-up, 4 runs (144 to 145 atoms): 438 to 1,071 s each on 16 vCPUs (AMD EPYC).", "HSE06 single point without a core hole, in VASP, from a semilocal warm-up, 3 runs (144 to 145 atoms): 1,276 to 1,847 s each on 16 vCPUs (AMD EPYC).", "HSE06 single point with a core hole, in VASP, from a semilocal warm-up, 9 runs (144 to 145 atoms): 953 to 1,873 s each on 16 vCPUs (AMD EPYC, Intel Xeon).", "PBEsol single points without a core hole and with each, in VASP, from a semilocal warm-up, 4 runs (144 to 145 atoms): 208 to 856 s each on 16 vCPUs (AMD EPYC).", "PBEsol single point without a core hole, in VASP, from a semilocal warm-up (144 atoms): 122 s on 16 vCPUs (AMD EPYC)."]}